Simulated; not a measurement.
{"formula": "YbCoH3", "space_group": "Pm-3m", "property": "orbital make-up of the electronic states", "method": {"name": "r²SCAN, with Löwdin's projections of the states", "program": "our DFT code", "known_error": "In our tests on 61 crystals, our DFT code and VASP agreed within 0.05 eV on a centre and 1 point on a share nine times in ten, but another choice of orbitals often changes a share by 10 to 60% of itself, and typically moves a centre by 0.1 eV, or by 0.3 for an early metal's d and 0.7 for a metal's p."}, "notes": ["Our DFT code projects the states on free atoms' orbitals, made orthogonal by Löwdin's method, and our own script averages over energy, so counts and shares are approximate.", "A shell's centre is the mean energy of the middle 80% of its filled states, over all its element's atoms, and its marks are the means around their 10% and 90% points. Its count includes its share of the bonds, so a formally empty shell has one too.", "Energies are from the valence-band top, and states are counted down to −12 eV, or −17 for Yb 5d. A shell may have gaps between its marks, so its centre is a mean and needn't be a level. Weight in a distant band can pull a mark far out, and the centre too.", "The shares of the highest filled and the lowest empty state are means over any states that are degenerate with them. Those within 0.3 eV can differ, since a flatter band nearby can outweigh that state.", "The rest of the states lies in shells that aren't named, such as most elements' outer s, or in no orbital, as between the atoms. Most metals' empty p shells aren't projected on, so their neighbours' counts and shares take in part of that weight.", "The d shell of Yb is wide enough to take in part of the neighbours' states, so its weight in the filled states can be too high.", "These states are calculated without spin–orbit coupling, which would split Yb 4f, and could mix or swap the make-up of the band edges.", "The remaining notes are on the crystal's structure and ground state.", "r²SCAN binds trivalent Yb too weakly, by about 0.6 eV for each Yb atom beyond its usual error, and divalent YbCl₂ by 0.4, in our tests against measurement.", "r²SCAN puts ytterbium's filled 4f states too high, so the real gap may be much wider than r²SCAN's.", "The ground state's two gaps alone don't show whether spin–orbit coupling has inverted the bands.", "With spin–orbit coupling a gap in r²SCAN is usually too narrow, unless the bands are inverted, so it needn't be nearer the real one than the gap without.", "r²SCAN can choose the wrong magnetic order, or give one to a crystal that really has none.", "r²SCAN puts the magnetic metals Cr, Fe and Co too low in energy beside many of their compounds, so this crystal's energy above the hull may be too high."], "values": {"filled_shells": {"Yb 5d": {"electrons_per_atom": 1.8, "centre_eV": -5.48, "lower_mark_eV": -8.5, "upper_mark_eV": -1.7}, "Yb 4f": {"electrons_per_atom": 13.8, "centre_eV": -0.13, "lower_mark_eV": -0.2, "upper_mark_eV": -0.1}, "Co 3d": {"electrons_per_atom": 7.9, "centre_eV": -2.55, "lower_mark_eV": -5.1, "upper_mark_eV": -1.8}, "H 1s": {"electrons_per_atom": 1.1, "centre_eV": -6.69, "lower_mark_eV": -8.9, "upper_mark_eV": -4.2}}, "shares_within_0.3_eV_of_the_valence_band_top_percent": {"Yb 4f": 98, "Co 3d": 1, "Yb 5d": 1}, "shares_within_0.3_eV_of_the_conduction_band_bottom_percent": {"Co 3d": 65, "Yb 5d": 13, "Yb 4f": 10, "H 1s": 2, "the rest": 10}, "shares_of_the_highest_filled_state_percent": {"Yb 4f": 96, "Co 3d": 3}, "shares_of_the_lowest_empty_state_percent": {"Co 3d": 71, "Yb 4f": 13, "Yb 5d": 5, "H 1s": 1, "the rest": 10}}, "structure": {"cell": {"a": 3.506}, "sites": [["Yb", "1a", 0, 0, 0], ["Co", "1b", 0.5, 0.5, 0.5], ["H", "3c", 0, 0.5, 0.5]], "relaxed_in": "r²SCAN", "starting_structure": "a guess, made by putting other elements into a known structure and scaling its cell"}, "ground_state": {"method": "r²SCAN", "program": "our DFT code", "energy_above_hull_meV_per_atom": 2, "magnetic_order": "antiferromagnetic"}, "run_times": {"this_property": ["Our DFT code, r²SCAN single point with density of states (10 atoms, 7×7×7 k-mesh, 14×14×14 k-mesh for the density of states, spin-polarised): 7 s on 16 vCPUs (Intel Xeon)."]}}